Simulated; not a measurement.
{"formula": "Fe3(SO4)4·2H2O", "space_group": "P2_1/c", "property": "band gap and magnetic moments under pressure", "method": {"name": "r²SCAN+U (U = 2.5 eV on Fe), from cells of slightly less and more volume with the shape and atoms relaxed, at 0 K", "program": "dft", "known_error": "In our tests of r²SCAN on nine mostly stiff crystals without moments, the gap's dE/d ln V was on average 1.0 eV from the measured one and its dE/dP 7 meV per GPa, though a soft crystal's error per GPa can be many times that, and those tests say nothing of a magnet's slopes."}, "notes": ["The remaining notes are on the crystal's structure and ground state.", "In our tests on oxides, the gap in r²SCAN with a U missed measured ones by 0.5 eV on average, and was about as often too wide as too narrow.", "r²SCAN+U can choose the wrong magnetic order, or give one to a crystal that really has none."], "caution": "Some of these results are doubtful; see the notes after them.", "values": {"gap_slope_with_pressure_meV_per_GPa": -0.1, "gap_slope_with_log_volume_eV": 0.0, "least_direct_gap_slope_with_log_volume_eV": 0.0, "log_moment_slope_with_log_volume": 0.01, "hydrostatic_bulk_modulus_GPa": 54.1}, "structure": {"cell": {"a": 5.143, "b": 14.312, "c": 9.655, "beta": 118.98}, "sites": [["Fe", "2a", 0, 0, 0], ["Fe", "4e", 0.2787, 0.154, 0.5265], ["H", "4e", 0.1144, 0.6722, 0.4364], ["H", "4e", 0.36, 0.6059, 0.4389], ["S", "4e", 0.0154, 0.6708, 0.7309], ["S", "4e", 0.4017, 0.5674, 0.1789], ["O", "4e", 0.0151, 0.0707, 0.7992], ["O", "4e", 0.0931, 0.1987, 0.6574], ["O", "4e", 0.1083, 0.6041, 0.1432], ["O", "4e", 0.1585, 0.2211, 0.9208], ["O", "4e", 0.2244, 0.6151, 0.4818], ["O", "4e", 0.3299, 0.7025, 0.8023], ["O", "4e", 0.3736, 0.0263, 0.6107], ["O", "4e", 0.4182, 0.0637, 0.1475], ["O", "4e", 0.4596, 0.131, 0.3864]], "relaxed_in": "r²SCAN+U (U = 2.5 eV on Fe)", "starting_structure": "a measured one from the Crystallography Open Database"}, "ground_state": {"method": "r²SCAN+U", "program": "dft", "energy_above_hull_meV_per_atom": 4, "band_gap_eV": 0.61, "magnetic_order": "antiferromagnetic"}, "notes_on_the_results": {"notes": ["With 2% less and more volume (steps of 0.02 in ln V), and the shape and atoms relaxed, in the same magnetic order, the pressure changes by +1.15 and −1.02 GPa, which is a bulk modulus of 54.1 GPa. Each 1% of volume changes a by 0.20%, b by 0.51% and c by 0.33%, and the angles too.", "The r²SCAN+U gap changes by 0 meV when squeezed and by 0 meV when stretched, so dE/d ln V is 0.00 eV and dE/dP is −0.1 meV per GPa.", "The gap stays direct, so the least direct gap has nearly the same slope.", "The integral of the spin density's size, which is 0.48 μB per atom, changes by −0.02% when squeezed and by +0.01% when stretched, so d ln m/d ln V is 0.01.", "A slope of under 1 eV in the volume is within the method's error, so even its sign is unsure."]}, "run_times": {"this_property": ["r²SCAN+U relaxation in a fixed cell, 7 runs (116 atoms, 40 k-points, spin-polarised): from 13 min (7 steps) to 31 min (8 steps) on 16 vCPUs, summing to 2.0 h.", "r²SCAN+U single point with band energies, 3 runs (116 atoms, 40 k-points, bands at 34 k-points, spin-polarised): 3.4 to 7.1 min each on 16 vCPUs (Intel Xeon), summing to 16 min.", "Together these used 37 vCPU-hours."]}}